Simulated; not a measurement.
{"formula": "ZrCuGe2", "space_group": "P4/nmm", "property": "dilute substitutional solute", "of": {"solute": "Sb"}, "method": {"name": "r²SCAN supercell, relaxed in a fixed cell and corrected for its strain", "program": "dft", "known_error": "In pure non-magnetic metals, plain r²SCAN missed 22 measured heats of solution by 0.13 eV on average and up to 0.5, 32 changes of volume by 0.6 Å³ and up to 3.8, with transition metals' the worst, and 18 bindings with a vacancy by 0.07 eV and up to 0.2, and all three heats at saturation were 0.3 to 0.7 eV too high; no compound was checked."}, "notes": ["One atom of Sb took the place of one of Ge or Cu or Zr in a supercell of 64 atoms that repeats every 10.7 Å, and the atoms were relaxed in the fixed cell. Each of four unlike sites was calculated.", "An element's sites are numbered in the order in which the structure lists them."], "structure": {"origin_choice": 2, "cell": {"a": 3.788, "c": 9.2}, "sites": [["Zr", "2c", 0.25, 0.25, 0.2624], ["Cu", "2a", 0.75, 0.25, 0], ["Ge", "2b", 0.75, 0.25, 0.5], ["Ge", "2c", 0.25, 0.25, 0.8293]], "relaxed_in": "r²SCAN", "starting_structure": "a calculated one from the Materials Project"}, "values": {"replaces": "Ge", "site": ["Ge", "2b", 0.75, 0.25, 0.5], "heat_of_solution_from_its_element_eV": -0.06, "chemical_potential_of_the_replaced_atom_for_that_heat_from_its_element_eV": -0.12, "heat_of_solution_at_saturation_eV": 0.02, "change_of_volume_Å3_per_solute_atom": 7.6}, "ground_state": {"method": "r²SCAN", "program": "dft", "energy_above_hull_meV_per_atom": 0, "magnetic_order": "none"}, "notes_on_the_results": {"notes": ["Its heat of solution on Ge1 is −0.06 eV, counted from rhombohedral Sb (space group R-3m), so dissolving it gives off heat. That is for the growth of the host that favours the solute most, with a chemical potential, counted from the element at 0 K, of −0.12 eV for Ge, in equilibrium with solid ZrCuGe from the Materials Project. The heat would be 0.12 eV on Ge2, 1.16 eV on Cu and 2.76 eV on Zr, in the growth that favours each. So those differences needn't be site preferences. The Sb prefers the site of Ge1 to that of Cu by 1.33 eV where the host is grown poorest in Ge, the site of Ge1 to that of Cu by 1.09 eV where it is poorest in Cu, and the site of Ge1 to that of Cu by 1.21 eV where it is poorest in Zr. At saturation the heat on Ge1 is 0.02 eV, with chemical potentials, counted from the elements at 0 K, of 0.00 eV for Sb and −0.05 eV for Ge, in equilibrium with elemental Cu and solid Zr₄Ge₃Sb₅ from our own calculations. That heat depends on how stable solid Zr₄Ge₃Sb₅ really is, for which only a predicted structure was used. With little or no cost even then, it may dissolve far beyond the dilute limit, or form a compound that isn't listed.", "With the Sb on Ge1, relaxing moves the nearest atoms: 4 Ge by 0.09 Å outwards; 4 Zr by 0.04 Å outwards. The Sb stays on the site, and as nearest neighbours has 4 Ge at 2.77 Å and 4 Zr at 2.94 Å. By the cell's stress and the host's bulk modulus, each atom of Sb would swell the crystal by 7.6 Å³, or 46% of a mean atom's volume. For the fixed cell's strain, 0.01 eV has been taken off its energy there. This state has no moments, and no run started with one on the solute.", "On Ge2 the Sb would change the volume by +8.0 Å³, and has 4 Cu at 2.56 Å and 4 Zr at 2.87 Å. On Cu it would change the volume by +9.3 Å³, and has 4 Cu at 2.68 Å, 4 Ge at 2.75 Å and 4 Zr at 3.10 Å. On Zr it would change the volume by +12.6 Å³, and has 8 Ge at 2.86 to 2.99 Å and 4 Cu at 3.29 Å.", "No site between the atoms was calculated. Each cell was relaxed again after the Sb had been pushed 0.3 Å off its place, so that no symmetry could hold it. That gained no more than 0.02 eV. A lower form may still have been missed. Zero-point motion and the entropy of vibrations are left out."]}, "run_times": {"this_property": ["Choice of a supercell: 4 s on 16 vCPUs (AMD EPYC).", "r²SCAN single point, 3 runs (8 atoms, 1,024 k-points): 16 to 18 s each on 4 vCPUs (AMD EPYC), summing to 52 s.", "r²SCAN single point, 8 runs (64 atoms): from 43 s (16 k-points, spin-polarised) to 2.0 min (128 k-points) on 16 vCPUs (AMD EPYC), summing to 10 min.", "r²SCAN relaxation in a fixed cell, 12 runs (64 atoms, 16 k-points): from 27 s (4 steps) to 1.8 min (9 steps) on 16 vCPUs (AMD EPYC), summing to 11 min.", "Together these used 5.6 vCPU-hours.", "Its runs, timed or not, include those on the perfect crystal, but not any shared ones behind its elements' energies and its competing phases."]}}